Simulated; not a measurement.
{"material": "amorphous Hf₀.₅Mg₀.₅O₁.₂₉N₀.₁₄ on 3C-SiC", "family": "amorphous insulators on silicon, germanium and other cubic channels", "design": {"channel": "3C-SiC", "host": "Mg", "guest": "Hf", "share": 0.5, "nitrogen": 0.1}, "what": "one periodic stack of amorphous Hf₀.₅Mg₀.₅O₁.₂₉N₀.₁₄ and 3C-SiC(001), with two interfaces", "formula": "Hf19Mg19C60N8O65Si70", "method": "A stack is periodic, with two abrupt interfaces on 3C-SiC(001), and has no native oxide, interlayer, hydrogen or fixed charge. Both of the channel's faces end in Si. The insulator has just enough extra anions to take the electrons of the faces' cut bonds. The insulator was melted and quenched between the faces by the learned potential PET-MAD, with every mass set to 25 u, under restraints that keep the channel whole, its back bonds free of anions, the anions apart and the film unpolarised. Then r²SCAN relaxed it for up to about eight steps at one k-point, with the channel's inner planes held, and lined up the two sides by the potentials at their atoms. The insulator's edges are medians over 6 cells of the glass alone, which PET-MAD quenched and r²SCAN relaxed. They are from PBE0 with 1/ε∞ of exact exchange, in one snapshot of PET-MAD's zero-point and 300 K vibrations. The channel's edges are HSE06's at r²SCAN's lattice, with the valence edge raised as spin–orbit coupling raises r²SCAN's. The code is our DFT code, but for the channel's lattice and spin–orbit shift and the glass's ε∞, which are VASP's.", "check_against_measurements": {"summary": "This method failed its check, against internal photoemission from one group on 12 channels and photoemission from seven groups on silicon. Between channels, a change in the insulator's conduction edge over the channel's valence edge was 0.68 eV off (root mean square), where 0.5 was allowed and predicting no change gives 0.70. A change of insulator was 0.69 eV off for electrons, against 0.64, and 0.87 for holes, against 0.92. Without silica, both were about twice as far off as predicting no change. Against internal photoemission, the conduction edges of insulators other than silica lay 0.5 eV too low on silicon, on average, and 0.5 eV too high on germanium. Barriers for holes were 0.7 eV too high on average, and Al₂O₃'s and HfO₂'s on silicon 0.9 to 2.3 eV too high. Nine of the alloy channels weren't compared, SiGe among them. The channel's gap, which the barrier for electrons subtracts, is unchecked, as are the density, the permittivity and the bonds.", "properties": {}}, "caveats": ["The potential feels no long-range field, and it sets where the ions near the interface end up, and so the interface's dipole. Melting eight pairs again in r²SCAN moved their mean barriers by up to 0.7 eV, and the standard errors leave that out.", "A stack has a gap if r²SCAN gives it over 0.3 eV at its one k-point. The others are averaged in, and the mean is unsound if they are the majority.", "By our own rule, a cell is partly crystallised if its cations' strongest Bragg peak is over half a perfect crystal's. Glassy ones have 0.15 to 0.4 of it, and some lie between.", "The hybrid's gaps of these glasses can miss those of real films by about 2 eV either way. Silica's is 9.9 eV against a measured 8.9 (Afanas'ev and Stesmans, 2000)."], "this_stack": {"electron_barrier_ev": 2.447, "hole_barrier_ev": 0.622, "r2scan_gap_at_one_k_point_ev": 2.146}, "mean_of_all_stacks": {"electron_barrier_ev": 2.402, "hole_barrier_ev": 0.667, "percent_with_a_gap": 100.0}, "partly_crystallised": false, "strongest_bragg_peak_of_the_cations": 0.368, "mean_atom_of_the_channel_faces": {"bonds_to_insulator_anions": 2.0, "bonds_to_insulator_cations": 0.1, "bonds_along_the_face": 0.0, "share_with_under_four_bonds": 0.0}, "largest_force_left_ev_angstrom": 0.158, "quench_ps": 14.1, "structure_from_learned_potential": {"lattice_angstrom": [[8.708, 4.354, 0.0], [-4.354, 8.708, 0.0], [0.0, 0.0, 29.116]], "sites_fractional": [["Si", 0.0027, 0.0009, 0.4483], ["Si", 0.2953, 0.0991, 0.4488], ["Si", 0.2316, 0.402, 0.4495], ["Si", 0.5117, 0.5058, 0.4438], ["Si", 0.4287, 0.8127, 0.4518], ["Si", 0.7155, 0.9073, 0.444], ["Si", 0.5729, 0.194, 0.4472], ["Si", 0.8647, 0.2947, 0.4548], ["Si", 0.7868, 0.5991, 0.4449], ["Si", 0.0779, 0.6822, 0.4539], ["C", 0.2517, 0.2497, 0.4107], ["C", 0.3535, 0.9496, 0.413], ["C", 0.4537, 0.6587, 0.4118], ["C", 0.5482, 0.3493, 0.4095], ["C", 0.6466, 0.0525, 0.4099], ["C", 0.7502, 0.7518, 0.4088], ["C", 0.8434, 0.445, 0.4126], ["C", 0.9459, 0.1548, 0.4146], ["C", 0.0533, 0.8437, 0.4146], ["C", 0.1488, 0.5451, 0.415], ["Si", 0.0976, 0.2031, 0.375], ["Si", 0.2022, 0.8969, 0.3754], ["Si", 0.2992, 0.6032, 0.375], ["Si", 0.3986, 0.2991, 0.3724], ["Si", 0.4988, 0.9996, 0.373], ["Si", 0.6004, 0.7027, 0.3722], ["Si", 0.6985, 0.3976, 0.3728], ["Si", 0.7993, 0.1026, 0.3738], ["Si", 0.9035, 0.7993, 0.3735], ["Si", 0.9987, 0.4953, 0.3752], ["C", 0.15, 0.05, 0.3365], ["C", 0.45, 0.15, 0.3365], ["C", 0.35, 0.45, 0.3365], ["C", 0.65, 0.55, 0.3365], ["C", 0.55, 0.85, 0.3365], ["C", 0.85, 0.95, 0.3365], ["C", 0.75, 0.25, 0.3365], ["C", 0.05, 0.35, 0.3365], ["C", 0.95, 0.65, 0.3365], ["C", 0.25, 0.75, 0.3365], ["Si", 0.0, 0.0, 0.2991], ["Si", 0.3, 0.1, 0.2991], ["Si", 0.2, 0.4, 0.2991], ["Si", 0.5, 0.5, 0.2991], ["Si", 0.4, 0.8, 0.2991], ["Si", 0.7, 0.9, 0.2991], ["Si", 0.6, 0.2, 0.2991], ["Si", 0.9, 0.3, 0.2991], ["Si", 0.8, 0.6, 0.2991], ["Si", 0.1, 0.7, 0.2991], ["C", 0.25, 0.25, 0.2617], ["C", 0.35, 0.95, 0.2617], ["C", 0.45, 0.65, 0.2617], ["C", 0.55, 0.35, 0.2617], ["C", 0.65, 0.05, 0.2617], ["C", 0.75, 0.75, 0.2617], ["C", 0.85, 0.45, 0.2617], ["C", 0.95, 0.15, 0.2617], ["C", 0.05, 0.85, 0.2617], ["C", 0.15, 0.55, 0.2617], ["Si", 0.1, 0.2, 0.2243], ["Si", 0.2, 0.9, 0.2243], ["Si", 0.3, 0.6, 0.2243], ["Si", 0.4, 0.3, 0.2243], ["Si", 0.5, 1.0, 0.2243], ["Si", 0.6, 0.7, 0.2243], ["Si", 0.7, 0.4, 0.2243], ["Si", 0.8, 0.1, 0.2243], ["Si", 0.9, 0.8, 0.2243], ["Si", 1.0, 0.5, 0.2243], ["C", 0.15, 0.05, 0.1869], ["C", 0.45, 0.15, 0.1869], ["C", 0.35, 0.45, 0.1869], ["C", 0.65, 0.55, 0.1869], ["C", 0.55, 0.85, 0.1869], ["C", 0.85, 0.95, 0.1869], ["C", 0.75, 0.25, 0.1869], ["C", 0.05, 0.35, 0.1869], ["C", 0.95, 0.65, 0.1869], ["C", 0.25, 0.75, 0.1869], ["Si", 0.0, 0.0, 0.1495], ["Si", 0.3, 0.1, 0.1495], ["Si", 0.2, 0.4, 0.1495], ["Si", 0.5, 0.5, 0.1495], ["Si", 0.4, 0.8, 0.1495], ["Si", 0.7, 0.9, 0.1495], ["Si", 0.6, 0.2, 0.1495], ["Si", 0.9, 0.3, 0.1495], ["Si", 0.8, 0.6, 0.1495], ["Si", 0.1, 0.7, 0.1495], ["C", 0.25, 0.25, 0.1122], ["C", 0.35, 0.95, 0.1122], ["C", 0.45, 0.65, 0.1122], ["C", 0.55, 0.35, 0.1122], ["C", 0.65, 0.05, 0.1122], ["C", 0.75, 0.75, 0.1122], ["C", 0.85, 0.45, 0.1122], ["C", 0.95, 0.15, 0.1122], ["C", 0.05, 0.85, 0.1122], ["C", 0.15, 0.55, 0.1122], ["Si", 0.0989, 0.1969, 0.0757], ["Si", 0.1957, 0.8983, 0.0736], ["Si", 0.2985, 0.6004, 0.076], ["Si", 0.4007, 0.2997, 0.0757], ["Si", 0.5019, 0.0041, 0.0739], ["Si", 0.6007, 0.7036, 0.0759], ["Si", 0.6973, 0.4007, 0.0751], ["Si", 0.7956, 0.1012, 0.0736], ["Si", 0.9042, 0.8007, 0.0736], ["Si", 0.0017, 0.5008, 0.0759], ["C", 0.1432, 0.0475, 0.0353], ["C", 0.4486, 0.153, 0.0363], ["C", 0.3488, 0.4514, 0.0403], ["C", 0.6519, 0.5555, 0.0395], ["C", 0.5532, 0.8532, 0.0361], ["C", 0.8493, 0.9511, 0.0358], ["C", 0.7399, 0.2518, 0.0341], ["C", 0.0482, 0.3487, 0.0403], ["C", 0.9586, 0.6481, 0.0353], ["C", 0.2478, 0.7462, 0.0359], ["Si", 0.9852, 0.0236, 0.9971], ["Si", 0.2981, 0.098, 0.0007], ["Si", 0.2049, 0.3809, 0.0048], ["Si", 0.4962, 0.5132, 0.0048], ["Si", 0.3974, 0.8076, 0.0026], ["Si", 0.7095, 0.8786, 0.9983], ["Si", 0.5736, 0.2334, 0.9931], ["Si", 0.8957, 0.312, 0.0046], ["Si", 0.8029, 0.5974, 0.0026], ["Si", 0.1163, 0.6681, 0.9948], ["O", 0.5846, 0.8632, 0.4762], ["O", 0.9908, 0.9526, 0.9475], ["Mg", 0.8897, 0.4848, 0.9036], ["O", 0.5252, 0.2744, 0.5805], ["Mg", 0.3935, 0.3095, 0.9208], ["N", 0.5383, 0.3883, 0.9699], ["Hf", 0.1371, 0.0599, 0.7037], ["Mg", 0.8027, 0.8075, 0.7138], ["Mg", 0.6177, 0.7555, 0.6317], ["N", 0.0182, 0.4476, 0.6507], ["O", 0.3264, 0.4646, 0.569], ["Hf", 0.033, 0.6614, 0.6392], ["O", 0.838, 0.2382, 0.5988], ["O", 0.6483, 0.5521, 0.4741], ["N", 0.7617, 0.7306, 0.9681], ["Mg", 0.5117, 0.6536, 0.909], ["Hf", 0.5467, 0.4139, 0.8311], ["O", 0.8446, 0.8096, 0.7975], ["O", 0.788, 0.0101, 0.6828], ["Mg", 0.4711, 0.4566, 0.6152], ["O", 0.069, 0.6444, 0.7089], ["Hf", 0.3377, 0.2736, 0.5444], ["O", 0.3784, 0.4623, 0.4738], ["O", 0.057, 0.049, 0.6384], ["O", 0.5917, 0.7375, 0.7024], ["O", 0.36, 0.8014, 0.5008], ["Hf", 0.6164, 0.0457, 0.8917], ["O", 0.9413, 0.5606, 0.5765], ["O", 0.4649, 0.7474, 0.587], ["O", 0.3024, 0.0754, 0.7564], ["Hf", 0.8588, 0.9745, 0.6142], ["O", 0.9459, 0.4351, 0.7946], ["O", 0.8109, 0.6004, 0.7395], ["N", 0.1175, 0.9146, 0.8452], ["Mg", 0.5867, 0.1146, 0.7924], ["O", 0.5655, 0.4032, 0.7607], ["O", 0.6706, 0.0096, 0.5761], ["O", 0.1125, 0.7349, 0.944], ["O", 0.3473, 0.9485, 0.9747], ["Hf", 0.8178, 0.6101, 0.8096], ["O", 0.4412, 0.4384, 0.6833], ["O", 0.1816, 0.3955, 0.7503], ["N", 0.2452, 0.2421, 0.9704], ["O", 0.2629, 0.2113, 0.6785], ["O", 0.1647, 0.5657, 0.8398], ["Hf", 0.2554, 0.0722, 0.8268], ["Hf", 0.1683, 0.7333, 0.8767], ["O", 0.9961, 0.3342, 0.8799], ["Hf", 0.6241, 0.5248, 0.7063], ["O", 0.7982, 0.1421, 0.7835], ["Hf", 0.8471, 0.8425, 0.9102], ["Mg", 0.9836, 0.7339, 0.5428], ["O", 0.625, 0.2211, 0.85], ["O", 0.7467, 0.4562, 0.8558], ["O", 0.8553, 0.4534, 0.9724], ["Mg", 0.1408, 0.0331, 0.5711], ["Mg", 0.0912, 0.2038, 0.9188], ["O", 0.1415, 0.6709, 0.5047], ["Hf", 0.9466, 0.985, 0.8068], ["Hf", 0.1487, 0.3715, 0.8214], ["N", 0.8546, 0.7775, 0.6397], ["Mg", 0.1009, 0.2615, 0.638], ["O", 0.546, 0.1467, 0.7252], ["Hf", 0.7768, 0.1824, 0.7159], ["Hf", 0.8248, 0.4264, 0.6225], ["O", 0.3571, 0.794, 0.7715], ["Hf", 0.9862, 0.4482, 0.7213], ["Mg", 0.0516, 0.4034, 0.5451], ["O", 0.7103, 0.9782, 0.9535], ["O", 0.6475, 0.5438, 0.6318], ["O", 0.4484, 0.6622, 0.9745], ["O", 0.973, 0.9287, 0.5589], ["O", 0.4451, 0.4749, 0.8847], ["O", 0.175, 0.7462, 0.5994], ["O", 0.71, 0.2317, 0.4781], ["O", 0.1558, 0.2389, 0.5747], ["O", 0.5323, 0.1533, 0.9431], ["Mg", 0.4972, 0.9016, 0.5424], ["O", 0.0334, 0.9281, 0.7457], ["O", 0.2487, 0.2164, 0.8766], ["Mg", 0.1789, 0.7749, 0.7411], ["O", 0.9892, 0.2164, 0.7122], ["O", 0.635, 0.8248, 0.8839], ["O", 0.1585, 0.5136, 0.9744], ["O", 0.5966, 0.9223, 0.7739], ["Mg", 0.3319, 0.8599, 0.6239], ["Mg", 0.7106, 0.199, 0.5485], ["N", 0.7748, 0.3768, 0.6912], ["N", 0.432, 0.1562, 0.4822], ["O", 0.5045, 0.9425, 0.6532], ["O", 0.8545, 0.9531, 0.4733], ["O", 0.1478, 0.0477, 0.4765], ["O", 0.9479, 0.1824, 0.9731], ["O", 0.4569, 0.0114, 0.8456], ["O", 0.2627, 0.8872, 0.6895], ["O", 0.369, 0.7533, 0.875], ["O", 0.8208, 0.0189, 0.8695], ["Hf", 0.4627, 0.9267, 0.7191], ["O", 0.9156, 0.6544, 0.4757], ["Mg", 0.8476, 0.2815, 0.8339], ["Mg", 0.512, 0.0946, 0.6123], ["Mg", 0.3057, 0.6627, 0.5496], ["O", 0.0719, 0.1673, 0.8086], ["O", 0.349, 0.0337, 0.5749], ["O", 0.1784, 0.3413, 0.4969], ["O", 0.9153, 0.3379, 0.504], ["Hf", 0.4999, 0.8035, 0.8199], ["Hf", 0.3738, 0.2988, 0.7312], ["O", 0.9164, 0.6727, 0.8769], ["O", 0.603, 0.6252, 0.8131], ["O", 0.3633, 0.3039, 0.8053]]}, "structure_after_r2scan": {"lattice_angstrom": [[8.708, 4.354, 0.0], [-4.354, 8.708, 0.0], [0.0, 0.0, 29.116]], "sites_fractional": [["Si", 0.0041, 0.0009, 0.4478], ["Si", 0.2981, 0.0997, 0.4488], ["Si", 0.2288, 0.4002, 0.4517], ["Si", 0.5116, 0.5062, 0.4437], ["Si", 0.4305, 0.8114, 0.4522], ["Si", 0.7174, 0.9073, 0.4439], ["Si", 0.5779, 0.1949, 0.4476], ["Si", 0.8676, 0.2964, 0.451], ["Si", 0.7891, 0.5978, 0.4448], ["Si", 0.0799, 0.6823, 0.4534], ["C", 0.2515, 0.2502, 0.4112], ["C", 0.3548, 0.9486, 0.4132], ["C", 0.4547, 0.6589, 0.4115], ["C", 0.549, 0.3493, 0.4096], ["C", 0.6484, 0.0526, 0.4098], ["C", 0.7513, 0.7516, 0.4088], ["C", 0.8418, 0.4464, 0.4104], ["C", 0.9469, 0.1537, 0.4133], ["C", 0.0537, 0.8436, 0.4142], ["C", 0.1485, 0.5435, 0.4149], ["Si", 0.0988, 0.2032, 0.3751], ["Si", 0.203, 0.897, 0.3757], ["Si", 0.2993, 0.6024, 0.3755], ["Si", 0.3985, 0.2995, 0.3731], ["Si", 0.4998, 0.9995, 0.3735], ["Si", 0.6011, 0.703, 0.3725], ["Si", 0.6974, 0.3981, 0.3724], ["Si", 0.7999, 0.1023, 0.3736], ["Si", 0.904, 0.799, 0.3737], ["Si", 0.9988, 0.4956, 0.3751], ["C", 0.15, 0.05, 0.3365], ["C", 0.45, 0.15, 0.3365], ["C", 0.35, 0.45, 0.3365], ["C", 0.65, 0.55, 0.3365], ["C", 0.55, 0.85, 0.3365], ["C", 0.85, 0.95, 0.3365], ["C", 0.75, 0.25, 0.3365], ["C", 0.05, 0.35, 0.3365], ["C", 0.95, 0.65, 0.3365], ["C", 0.25, 0.75, 0.3365], ["Si", 0.0, 0.0, 0.2991], ["Si", 0.3, 0.1, 0.2991], ["Si", 0.2, 0.4, 0.2991], ["Si", 0.5, 0.5, 0.2991], ["Si", 0.4, 0.8, 0.2991], ["Si", 0.7, 0.9, 0.2991], ["Si", 0.6, 0.2, 0.2991], ["Si", 0.9, 0.3, 0.2991], ["Si", 0.8, 0.6, 0.2991], ["Si", 0.1, 0.7, 0.2991], ["C", 0.25, 0.25, 0.2617], ["C", 0.35, 0.95, 0.2617], ["C", 0.45, 0.65, 0.2617], ["C", 0.55, 0.35, 0.2617], ["C", 0.65, 0.05, 0.2617], ["C", 0.75, 0.75, 0.2617], ["C", 0.85, 0.45, 0.2617], ["C", 0.95, 0.15, 0.2617], ["C", 0.05, 0.85, 0.2617], ["C", 0.15, 0.55, 0.2617], ["Si", 0.1, 0.2, 0.2243], ["Si", 0.2, 0.9, 0.2243], ["Si", 0.3, 0.6, 0.2243], ["Si", 0.4, 0.3, 0.2243], ["Si", 0.5, 1.0, 0.2243], ["Si", 0.6, 0.7, 0.2243], ["Si", 0.7, 0.4, 0.2243], ["Si", 0.8, 0.1, 0.2243], ["Si", 0.9, 0.8, 0.2243], ["Si", 1.0, 0.5, 0.2243], ["C", 0.15, 0.05, 0.1869], ["C", 0.45, 0.15, 0.1869], ["C", 0.35, 0.45, 0.1869], ["C", 0.65, 0.55, 0.1869], ["C", 0.55, 0.85, 0.1869], ["C", 0.85, 0.95, 0.1869], ["C", 0.75, 0.25, 0.1869], ["C", 0.05, 0.35, 0.1869], ["C", 0.95, 0.65, 0.1869], ["C", 0.25, 0.75, 0.1869], ["Si", 0.0, 0.0, 0.1495], ["Si", 0.3, 0.1, 0.1495], ["Si", 0.2, 0.4, 0.1495], ["Si", 0.5, 0.5, 0.1495], ["Si", 0.4, 0.8, 0.1495], ["Si", 0.7, 0.9, 0.1495], ["Si", 0.6, 0.2, 0.1495], ["Si", 0.9, 0.3, 0.1495], ["Si", 0.8, 0.6, 0.1495], ["Si", 0.1, 0.7, 0.1495], ["C", 0.25, 0.25, 0.1122], ["C", 0.35, 0.95, 0.1122], ["C", 0.45, 0.65, 0.1122], ["C", 0.55, 0.35, 0.1122], ["C", 0.65, 0.05, 0.1122], ["C", 0.75, 0.75, 0.1122], ["C", 0.85, 0.45, 0.1122], ["C", 0.95, 0.15, 0.1122], ["C", 0.05, 0.85, 0.1122], ["C", 0.15, 0.55, 0.1122], ["Si", 0.0993, 0.1976, 0.0756], ["Si", 0.1962, 0.8982, 0.0734], ["Si", 0.298, 0.5996, 0.0753], ["Si", 0.4011, 0.2992, 0.0753], ["Si", 0.5026, 0.0031, 0.0736], ["Si", 0.6013, 0.7025, 0.0754], ["Si", 0.6971, 0.3998, 0.075], ["Si", 0.7969, 0.1001, 0.0734], ["Si", 0.9046, 0.7995, 0.0737], ["Si", 0.0025, 0.4997, 0.076], ["C", 0.1451, 0.0485, 0.0362], ["C", 0.4502, 0.1519, 0.0364], ["C", 0.3488, 0.4504, 0.0401], ["C", 0.6516, 0.5535, 0.0394], ["C", 0.5547, 0.8522, 0.0355], ["C", 0.853, 0.9495, 0.0357], ["C", 0.7408, 0.251, 0.0347], ["C", 0.0494, 0.3492, 0.0402], ["C", 0.9579, 0.6454, 0.0363], ["C", 0.2465, 0.7459, 0.035], ["Si", 0.9904, 0.0259, 0.9974], ["Si", 0.2994, 0.0971, 0.0011], ["Si", 0.2055, 0.3807, 0.0037], ["Si", 0.4966, 0.5096, 0.0045], ["Si", 0.3985, 0.8053, 0.0022], ["Si", 0.7143, 0.8764, 0.998], ["Si", 0.5773, 0.2298, 0.9931], ["Si", 0.8961, 0.3115, 0.0053], ["Si", 0.8035, 0.5943, 0.0029], ["Si", 0.1099, 0.6673, 0.995], ["O", 0.5871, 0.864, 0.476], ["O", 0.0158, 0.9677, 0.9462], ["Mg", 0.9032, 0.471, 0.9032], ["O", 0.5353, 0.2583, 0.5816], ["Mg", 0.3979, 0.2957, 0.9207], ["N", 0.5392, 0.3839, 0.9699], ["Hf", 0.1503, 0.0431, 0.7045], ["Mg", 0.8152, 0.7871, 0.7168], ["Mg", 0.6269, 0.7402, 0.634], ["N", 0.032, 0.4334, 0.6517], ["O", 0.3423, 0.4535, 0.5697], ["Hf", 0.0506, 0.645, 0.6407], ["O", 0.8618, 0.2582, 0.5857], ["O", 0.6494, 0.5518, 0.4734], ["N", 0.7662, 0.7282, 0.9689], ["Mg", 0.5222, 0.6398, 0.9095], ["Hf", 0.5588, 0.397, 0.8322], ["O", 0.8562, 0.792, 0.7944], ["O", 0.7975, 0.998, 0.6817], ["Mg", 0.4839, 0.4416, 0.616], ["O", 0.0822, 0.6279, 0.7106], ["Hf", 0.3445, 0.2646, 0.5457], ["O", 0.3771, 0.4657, 0.4732], ["O", 0.0657, 0.0326, 0.6392], ["O", 0.6035, 0.7202, 0.7044], ["O", 0.3679, 0.7943, 0.5019], ["Hf", 0.6308, 0.0305, 0.8923], ["O", 0.9558, 0.5488, 0.5777], ["O", 0.478, 0.7314, 0.5873], ["O", 0.314, 0.0581, 0.7569], ["Hf", 0.8724, 0.9497, 0.6155], ["O", 0.9579, 0.4183, 0.7957], ["O", 0.8219, 0.5788, 0.74], ["N", 0.129, 0.8938, 0.8449], ["Mg", 0.6011, 0.0967, 0.7932], ["O", 0.5731, 0.3894, 0.7619], ["O", 0.6862, 0.9997, 0.5787], ["O", 0.0791, 0.7282, 0.9435], ["O", 0.3473, 0.9466, 0.975], ["Hf", 0.827, 0.5946, 0.8101], ["O", 0.4529, 0.4197, 0.6837], ["O", 0.1941, 0.3769, 0.7516], ["N", 0.246, 0.2399, 0.9707], ["O", 0.2783, 0.1928, 0.6789], ["O", 0.1734, 0.5493, 0.8411], ["Hf", 0.2686, 0.0552, 0.8277], ["Hf", 0.1753, 0.7164, 0.8774], ["O", 0.0072, 0.3165, 0.8809], ["Hf", 0.6353, 0.5063, 0.707], ["O", 0.8117, 0.1245, 0.7842], ["Hf", 0.8727, 0.8315, 0.9134], ["Mg", 0.9969, 0.7174, 0.5434], ["O", 0.6403, 0.2044, 0.8504], ["O", 0.7581, 0.4387, 0.8566], ["O", 0.8567, 0.4512, 0.9727], ["Mg", 0.1542, 0.0126, 0.5739], ["Mg", 0.0932, 0.1764, 0.919], ["O", 0.1497, 0.6732, 0.5027], ["Hf", 0.9574, 0.967, 0.807], ["Hf", 0.1595, 0.3531, 0.8225], ["N", 0.868, 0.7565, 0.6417], ["Mg", 0.1157, 0.2476, 0.6404], ["O", 0.5587, 0.1302, 0.7264], ["Hf", 0.7898, 0.1662, 0.7165], ["Hf", 0.8369, 0.4235, 0.6222], ["O", 0.3675, 0.7787, 0.7733], ["Hf", 0.9993, 0.4319, 0.7225], ["Mg", 0.0378, 0.362, 0.5483], ["O", 0.7296, 0.9738, 0.9529], ["O", 0.6566, 0.5322, 0.6328], ["O", 0.4498, 0.6591, 0.9744], ["O", 0.984, 0.9122, 0.5593], ["O", 0.4529, 0.4603, 0.8843], ["O", 0.1882, 0.7321, 0.5995], ["O", 0.7178, 0.2332, 0.478], ["O", 0.1674, 0.2192, 0.5765], ["O", 0.5448, 0.1442, 0.9439], ["Mg", 0.5059, 0.8869, 0.5441], ["O", 0.0445, 0.9131, 0.7458], ["O", 0.2572, 0.1957, 0.8782], ["Mg", 0.1896, 0.7603, 0.743], ["O", 0.0022, 0.2008, 0.712], ["O", 0.6441, 0.813, 0.8852], ["O", 0.1616, 0.5163, 0.9739], ["O", 0.6077, 0.9046, 0.7756], ["Mg", 0.3461, 0.8425, 0.6248], ["Mg", 0.7114, 0.1866, 0.5491], ["N", 0.785, 0.3583, 0.69], ["N", 0.4366, 0.1562, 0.4818], ["O", 0.5167, 0.9244, 0.6548], ["O", 0.8561, 0.955, 0.4728], ["O", 0.1492, 0.0478, 0.4752], ["O", 0.9458, 0.1821, 0.9742], ["O", 0.4689, 0.9964, 0.8465], ["O", 0.2737, 0.8691, 0.6902], ["O", 0.3748, 0.7391, 0.8773], ["O", 0.8365, 0.9987, 0.8697], ["Hf", 0.4742, 0.9097, 0.7208], ["O", 0.9183, 0.6541, 0.4752], ["Mg", 0.8595, 0.2649, 0.8347], ["Mg", 0.5222, 0.08, 0.615], ["Mg", 0.3149, 0.6495, 0.5489], ["O", 0.0842, 0.1486, 0.8093], ["O", 0.3619, 0.0139, 0.577], ["O", 0.1878, 0.3344, 0.5002], ["O", 0.9347, 0.3576, 0.4945], ["Hf", 0.5097, 0.7883, 0.8218], ["Hf", 0.386, 0.2818, 0.7322], ["O", 0.9211, 0.6609, 0.8756], ["O", 0.6137, 0.6098, 0.8151], ["O", 0.3745, 0.2815, 0.807]]}, "definitions": "The barrier for holes is the channel's valence edge less the insulator's, and that for electrons is the insulator's conduction edge less the channel's. By our own rule, the glass's valence edge passes over one filled level for every 20 anions, which in oxides usually puts it 0.2 to 0.7 eV under the highest, and with nitrogen can put it further. Its conduction edge passes over up to as many empty levels that are spread over fewer than ten atoms.", "run_times": ["r²SCAN and HSE06 on the channel's crystal in our DFT code (8 atoms): 9 s on 16 vCPUs (AMD EPYC).", "melt, quench and vibrations of the glass with PET-MAD, 6 runs (112 atoms): 1,973 to 2,738 s each on 4 vCPUs (AMD EPYC).", "r²SCAN relaxation of the glass in our DFT code, 6 runs (112 atoms): 167 to 360 s each on 16 vCPUs (AMD EPYC, Intel Xeon).", "levels of the glass in our DFT code, once with HSE06 and twice with dielectric-dependent PBE0, 6 runs (112 atoms): 385 to 897 s each on 16 vCPUs (AMD EPYC, Intel Xeon).", "melt and quench of the insulator on the channel with PET-MAD, 10 runs (241 atoms): 989 to 1,797 s each on 16 vCPUs (AMD EPYC, Intel Xeon).", "r²SCAN relaxation of the stack in our DFT code, 10 runs (241 atoms): 132 to 267 s each on 16 vCPUs (AMD EPYC, Intel Xeon)."]}